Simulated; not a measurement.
{"fragment": "Si", "formula": "Si", "face": "Ru(0001)", "about": "Part of a network of reactions for the thermal atomic layer deposition of Ru on itself. The slab was cut from the crystal at rev-vdW-DF2's lattice (a = 2.711, c = 4.276 Å), and is 6.4 Å thick, with its lowest 50% of atoms held. In rev-vdW-DF2's tests of this slab with Cl, CO and an adatom, a finer k-mesh than the energies' moved an energy of adsorption by up to 0.01 eV (0.5%), a wider cell (where the site was the same) by 0.01 eV (0.6%), and more held layers by 0.07 eV (3.3%), where the percentages are of those energies' mean size.", "method": "Plane-wave PAW DFT. rev-vdW-DF2 made the structures and vibrations, from starts that learned potentials proposed, and r²SCAN+rVV10, optB88-vdW and RPBE are single points on those structures. optB88-vdW is close kin to rev-vdW-DF2, so their agreement shows little, and RPBE has no dispersion, so it binds large fragments too weakly. A star marks what is adsorbed. Each fragment is alone in its cell on a clean face, where a film that grows is crowded and rough. Energies are electronic, with no zero-point energy unless they say so. The slab is Ru64, with its lowest 32 atoms held, in a cell of 1.02 nm² by 22.5 Å, with a dipole correction. Its k-mesh is 2×2 shifted for structures and 3×3 shifted for energies, which are extrapolated from a Gaussian smearing of 0.2 eV. Each energy had a search for lower electronic states. rev-vdW-DF2's also tested for a magnet, and the other methods have spin only where it found one. Free molecules and solids were relaxed in rev-vdW-DF2 too, in cells and meshes of their own, and each method has one cutoff for them and the slab. Atoms count as bonded within 1.22 times the sum of their covalent radii plus 0.1 Å, and hollows of different stacking aren't told apart. Wavenumbers are with the slab held still, so by the reduced mass the stretch of a bond to one of its atoms is too low, by up to about half where that atom is much the lighter.", "search": "The learned potential PET-MAD relaxed 32 starts, which were made by docking it at random sites. Another learned potential relaxed 48 more starts. DFT relaxed 2 of the proposed structures.", "known_errors": ["Against 9 binding energies of H, O and small molecules on Ru, Rh and Ir, derived from measurements, the mean absolute error was 0.33 eV (29% of the mean size) in rev-vdW-DF2, 0.49 (43%) in r²SCAN+rVV10, 0.33 (29%) in optB88-vdW and 0.29 (25%) in RPBE. In rev-vdW-DF2, all of them were too strong. RPBE's error is mostly that of NH₃ and two alkanes, which it binds too weakly or not at all. In rev-vdW-DF2, 7 differences between them of over 0.2 eV (0.61 on average) were 25% off, and 100% had the right sign. So rev-vdW-DF2 missed our pass mark (0.2 eV and 25%, with differences under 50% off and 85% right in sign). Trends between faces are barely tested. No measured case had a halogen, a precursor or a large ligand, or was on Mo or a compound.", "No measured case had B, Si, P, a bare cluster or a C–C scission, and the error in an energy of formation grows with each atom.", "A random 75 early fragments were searched again, about three times as hard and from another seed. In rev-vdW-DF2 that found a state over 0.1 eV lower (3% of a mean formation energy) in 6 of them, by at most 0.8 eV. The larger ones among them had had about 50 to 65 starts on PET-MAD, where later ones have 112."], "formation_energy_eV": {"reaction": "SiH4(g) → Si* + 2 H2(g)", "rev-vdW-DF2": -1.25, "r²SCAN+rVV10": -1.3, "optB88-vdW": -1.13, "RPBE": -0.85, "range": "0.45 eV, 40% of their mean size (0.17 eV without RPBE)", "signs": "agree"}, "in_rev-vdW-DF2": {"bonded": "Si to 3 Ru", "bonds_to_the_slab_Å": {"Si1–Ru(s)": [2.36, 2.36, 2.36]}, "bader_charge_e": 0.47, "work_function_eV": {"clean": 5.3, "with_it": 5.2}, "d_band_centre_of_the_bonded_atoms_when_clean_eV": -1.46, "largest_move_of_a_slab_atom_Å": 0.13, "wavenumbers_cm-1": "202 205 327", "poses_and_their_eV_above_it_on_the_structures_mesh": [["Si to 3 Ru", 0.0], ["Si to 3 Ru", 0.25]], "structure_Å": "Si1 0.00 0.00 1.70; Ru(s) -1.46 -0.84 0.05; Ru(s) 1.46 -0.84 0.04; Ru(s) 0.00 1.68 0.05"}, "run_times": ["a search for a fragment's poses with the learned potential PET-MAD (65 atoms): 25 s on 16 vCPUs (AMD EPYC).", "relaxations with a learned potential, and not DFT (65 atoms): 3 s on one shared H100.", "rev-vdW-DF2 relaxation of a slab, 3 runs (64 to 65 atoms): 29 to 34 s each on 16 vCPUs (AMD EPYC).", "rev-vdW-DF2 single point on a slab, with a search for lower electronic states, 3 runs (64 to 65 atoms): 16 to 310 s each on 16 vCPUs (AMD EPYC).", "r²SCAN+rVV10 single point on a slab, with a search for lower electronic states, 2 runs (64 to 65 atoms): 97 to 130 s each on 16 vCPUs (AMD EPYC).", "optB88-vdW single point on a slab, with a search for lower electronic states, 2 runs (64 to 65 atoms): 32 to 50 s each on 16 vCPUs (AMD EPYC).", "RPBE single point on a slab, with a search for lower electronic states, 2 runs (64 to 65 atoms): 23 to 24 s each on 16 vCPUs (AMD EPYC).", "rev-vdW-DF2 force constants of an adsorbate by finite differences in the DFT code (65 atoms): 66 s on 16 vCPUs (AMD EPYC)."]}